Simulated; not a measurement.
{"formula": "CaMnP2O7", "space_group": "P2_1/c", "property": "altermagnetism and spin splitting", "method": {"name": "r²SCAN+U (U = 1.7 eV on Mn)", "program": "dft", "known_error": "Its classing of a given order agreed with a second analysis for all 137 antiferromagnets in our tests, and r²SCAN overstated the largest splitting by 40% in the one metal that we set against photoemission (Yang et al., arXiv:2405.12575)."}, "notes": ["These values belong to the calculated collinear order, which may well not be the real one, and another order would have others.", "The remaining notes are on the crystal's structure and ground state.", "In our tests on oxides of divalent Mn or Ni, the gap in r²SCAN with a U was mostly too narrow, by up to 1.8 eV.", "r²SCAN+U can choose the wrong magnetic order, or give one to a crystal that really has none."], "caution": "Some of these results are doubtful; see the notes after them.", "values": {"is_altermagnet": true, "largest_spin_moment_within_a_sphere_μB": 4.29, "wave_type": "d", "mean_splitting_in_the_top_1_eV_of_filled_states_eV": 0.004, "mean_splitting_in_the_bottom_1_eV_of_empty_states_eV": 0.007, "largest_splitting_in_those_filled_states_eV": 0.015, "is_clearly_below_other_sorts_of_order": false, "best_other_order_less_best_altermagnet_meV_per_magnetic_atom": -0.1}, "structure": {"cell": {"a": 7.376, "b": 8.848, "c": 9.165, "beta": 116.4}, "sites": [["Ca", "4e", 0.2397, 0.0552, 0.3835], ["Mn", "4e", 0.2615, 0.0608, 0.8776], ["P", "4e", 0.0326, 0.7503, 0.9693], ["P", "4e", 0.4616, 0.7378, 0.2718], ["O", "4e", 0.0125, 0.1078, 0.6349], ["O", "4e", 0.0487, 0.6083, 0.3818], ["O", "4e", 0.11, 0.2328, 0.9531], ["O", "4e", 0.25, 0.7108, 0.1148], ["O", "4e", 0.3853, 0.2443, 0.2967], ["O", "4e", 0.4567, 0.6178, 0.8596], ["O", "4e", 0.4839, 0.5974, 0.3758]], "relaxed_in": "r²SCAN+U (U = 1.7 eV on Mn)", "starting_structure": "a calculated one from the Materials Project"}, "ground_state": {"method": "r²SCAN+U", "program": "dft", "energy_above_hull_meV_per_atom": 18, "magnetic_order": "antiferromagnetic"}, "notes_on_the_results": {"notes": ["In the calculated order, spins are parallel out to 5.36 Å, and opposed in all of the Mn–Mn pairs at 5.65 Å and in all at 5.67 Å. The real crystal's pattern can be another.", "It is an altermagnet, of d-wave type. No translation or inversion takes one spin's atoms to the other's, but a twofold screw rotation does. So the two spins' bands are split, with a sign that changes across two surfaces through Γ. Of the orders that were searched, the best that isn't an altermagnet lies within 0.5 meV per Mn of it, which is too close to rank. That compares the best order of each sort on the structure and k-points of the search's rougher runs, and so leaves out what each gains by relaxing. An order that alternates from cell to cell is no altermagnet. For each of the 7 distinct ways to double the cell, the one that is most like this order was also run, with no atom moved from this order's own relaxed structure. The lowest of those, which alternates across the (100) planes, lies within 0.5 meV per Mn of it, which is too close to rank. The energy that is given for the best other order counts the lowest of the doubled cells too.", "The splittings leave out spin–orbit coupling, and are between each band and the same band of the other spin at its k-point. A mean splitting is over a mesh of 251 k-points that is skewed to keep off the planes where symmetry allows no splitting. The largest splitting found in the top 1 eV of the filled states is 0.015 eV, between −0.20 and −0.19 eV from the valence top, at a point near k = (0.21, 0.21, −0.27). Bands are paired in order of energy, which understates a splitting where they cross. Here k is in the reciprocal axes of the conventional cell.", "The remaining notes are on the crystal's structure and ground state.", "The crystal lies 18 meV per atom above another structure of this formula, a measured one (COD 4030862) in space group P-1."]}, "run_times": {"this_property": ["r²SCAN+U single point with band energies (44 atoms, 72 k-points, bands at 125 k-points, spin-polarised): 4.4 min on 16 vCPUs (Intel Xeon).", "r²SCAN+U single point, 8 runs (spin-polarised): from 36 s to 2.7 min (both of those: 88 atoms, 24 k-points) on 16 vCPUs (Intel Xeon), summing to 12 min.", "Together these used 4.3 vCPU-hours."]}}